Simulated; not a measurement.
{"formula": "Sc2Mg3Zn3", "space_group": "Pm", "property": "relaxed structure and formation energy", "method": {"name": "r²SCAN", "program": "dft", "known_error": "On alloys and other crystals with few anions or none in our tests, it missed measured formation enthalpies by 0.05 eV per atom and volumes by 1.5% on average. Its competing phases and elements may have used any of our builds. Put on one zero, their energies agreed within 0.13 meV per atom in nine of ten, but about one magnetic run in fifty ended in another state."}, "notes": ["The hull is built from a list of measured and predicted phases of these elements, in the same method. Most of those were relaxed by a learned potential and then loosely by DFT, which in a few left the potential's cell as it was.", "In our tests the cohesive energies of 22 transition metals missed by 0.4 eV per atom on average, and a compound carries its elements' errors in proportion.", "The states at the Fermi level are averaged over about 0.1 eV.", "A label such as Sc1 counts that element's sites, in the structure's order.", "The formation energy is relative to hcp Sc (ferromagnetic in r²SCAN, unlike the real metal; the moments lower that metal by about 40 meV per Sc atom), hcp Mg and hcp Zn.", "Our list of phases has no other structure of this formula, so none was compared."], "caution": "Some of these results are doubtful; see the notes after them.", "values": {"formation_energy_eV_per_atom": -0.197, "energy_above_hull_meV_per_atom": 70, "cohesive_energy_eV_per_atom": 2.4, "band_gap_eV": 0.0, "states_at_fermi_level_per_eV_per_atom": 0.46, "unenhanced_sommerfeld_coefficient_mJ_per_K2_per_mol_of_atoms": 1.09, "density_g_per_cm3": 3.94, "volume_Å3_per_atom": 18.89, "magnetic_order": "none", "dimensions_of_bonding": 3, "is_polar": true, "nearest_neighbours_Å": {"Mg–Zn": 2.73, "Sc–Zn": 2.86, "Mg–Mg": 2.89}, "neighbours": {"Sc1 and Sc2": "6 Zn at 2.86 to 3.00 Å, 5 Mg at 2.98 to 3.36 Å and 2 Sc at 3.37 Å", "Mg1 and Mg3": "6 Zn at 2.73 to 3.04 Å, 2 Mg at 2.89 to 2.95 Å and 3 Sc at 3.14 to 3.36 Å", "Mg2": "4 Mg (2 at 2.89, 1 at 2.90 and 1 at 2.95 Å), 4 Sc (1 at 2.98, 1 at 3.01 and 2 at 3.03 Å) and 5 Zn (2 at 3.06, 1 at 3.17 and 2 at 3.42 Å)", "Zn1": "5 Mg at 2.73 to 3.17 Å, 4 Sc (2 at 2.86, 1 at 2.88 and 1 at 2.97 Å) and 2 Zn at 3.19 Å", "Zn2": "6 Mg (2 at 2.82, 2 at 2.94 and 2 at 3.42 Å), 4 Sc (2 at 2.95, 1 at 2.98 and 1 at 3.00 Å) and 3 Zn (2 at 3.19 and 1 at 3.20 Å)", "Zn3": "6 Mg at 2.81 to 3.06 Å, 4 Sc (1 at 2.89, 2 at 2.93 and 1 at 2.99 Å) and 1 Zn at 3.20 Å"}, "lowest_mixture_of_other_formulas": [{"formula": "ScMgZn2", "space_group": "Fm-3m", "share_of_atoms": 0.5, "formation_energy_eV_per_atom": -0.33, "structure_is_from": "the Materials Project"}, {"formula": "ScZn", "space_group": "Pm-3m", "share_of_atoms": 0.25, "formation_energy_eV_per_atom": -0.407, "structure_is_from": "the Materials Project"}, {"formula": "Mg", "share_of_atoms": 0.25}], "energy_above_that_mixture_meV_per_atom": 70}, "structure": {"cell": {"a": 5.838, "b": 4.585, "c": 5.978, "beta": 109.21}, "sites": [["Sc", "1a", 0, 0, 0], ["Sc", "1b", 0.2817, 0.5, 0.7695], ["Mg", "1a", 0.4915, 0, 0.5263], ["Mg", "1a", 0.976, 0, 0.495], ["Mg", "1b", 0.7562, 0.5, 0.2113], ["Zn", "1a", 0.5058, 0, 0.0395], ["Zn", "1b", 0.2758, 0.5, 0.269], ["Zn", "1b", 0.7697, 0.5, 0.7083]], "relaxed_in": "r²SCAN", "before_relaxation": {"source": "a calculated one from the Open Quantum Materials Database", "space_group": "Pm", "cell": {"a": 5.921, "b": 4.706, "c": 6.039, "beta": 115.46}, "sites": [["Sc", "1a", 0, 0, 0], ["Sc", "1b", 0.3285, 0.5, 0.7231], ["Mg", "1a", 0.5027, 0, 0.5015], ["Mg", "1a", 0.9953, 0, 0.5091], ["Mg", "1b", 0.8018, 0.5, 0.2031], ["Zn", "1a", 0.5011, 0, 0.0159], ["Zn", "1b", 0.3063, 0.5, 0.203], ["Zn", "1b", 0.8228, 0.5, 0.6986]]}}, "notes_on_the_results": {"notes": ["DFT reaches this structure both by itself and after a learned potential has taken the relaxation's first steps. No distortion of lower symmetry was looked for, except any that an order of spins or orbitals brings, so the crystal may be unstable against one.", "The crystal's relaxation moved far from the starting structure.", "No lower state came from starting with parallel or opposed spins."]}, "run_times": {"relaxation_and_ground_state": ["The learned potential PET-MAD, first guess at the structure, which DFT may not use (8 atoms): 12 s on 4 vCPUs (Intel Xeon).", "r²SCAN single point, 10 runs (8 atoms): from 18 s (200 k-points, light settings) to 41 s (200 k-points, spin-polarised, light settings) on 4 vCPUs (Intel Xeon), summing to 5.1 min.", "r²SCAN single point, 5 runs: from 16 s (16 atoms, 126 k-points, spin-polarised, light settings) to 35 s (16 atoms, 108 k-points, spin-polarised, light settings) on 16 vCPUs (Intel Xeon), summing to 1.8 min.", "r²SCAN relaxation (8 atoms, 240 k-points, 8 steps): 27 s on 16 vCPUs (Intel Xeon).", "r²SCAN relaxation, 2 runs (8 atoms): 19 s (90 k-points, 3 steps) and 43 s (96 k-points, 8 steps) on 4 vCPUs (Intel Xeon).", "r²SCAN single point with band energies (8 atoms, 294 k-points, bands at 420 k-points): 28 s on 16 vCPUs (Intel Xeon).", "Together these used 69 vCPU-minutes."]}}